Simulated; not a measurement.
{"formula": "Ca2Au2InGa3", "space_group": "Cm", "property": "relaxed structure and formation energy", "method": {"name": "r²SCAN", "program": "our DFT code", "known_error": "On alloys and other crystals with few anions or none in our tests, it missed measured formation enthalpies by 0.05 eV per atom and volumes by 1.5% on average. Its competing phases and elements may have used any of our builds. Put on one zero, their energies agreed within 0.13 meV per atom in nine of ten, but about one magnetic run in fifty ended in another state."}, "notes": ["A learned potential took the relaxation's first steps, and DFT finished it. No distortion of lower symmetry was looked for, except any that an order of spins or orbitals brings, so the crystal may be unstable against one.", "The values with spin–orbit coupling rest on a further run, with no atom moved. All the others leave it out. In our tests on six compounds, our DFT code and VASP differed by 0.01 eV per atom on average in the coupling's effect on the formation energy.", "The hull is built from a list of measured and predicted phases of these elements, in the same method. Most of those were relaxed by a learned potential and then loosely by DFT, which in a few left the potential's cell as it was.", "In our tests the cohesive energies of 22 transition metals missed by 0.4 eV per atom on average, and a compound carries its elements' errors in proportion.", "The states at the Fermi level are averaged over about 0.1 eV.", "A label such as Ca1 counts that element's sites, in the structure's order.", "The formation energy is relative to fcc Ca, fcc Au, tetragonal In and α-Ga.", "Our list of phases has no other structure of this formula, so none was compared."], "structure": {"cell": {"a": 10.442, "b": 4.509, "c": 6.995, "beta": 91.2}, "sites": [["Ca", "2a", 0, 0, 0], ["Ca", "2a", 0.1717, 0, 0.5258], ["Au", "2a", 0.2869, 0, 0.006], ["Au", "2a", 0.8776, 0, 0.5388], ["In", "2a", 0.4611, 0, 0.32], ["Ga", "2a", 0.4586, 0, 0.7173], ["Ga", "2a", 0.7075, 0, 0.8293], ["Ga", "2a", 0.7255, 0, 0.2138]], "relaxed_in": "r²SCAN", "before_relaxation": {"source": "a calculated one from the Open Quantum Materials Database", "space_group": "Cm", "cell": {"a": 10.546, "b": 4.537, "c": 7.101, "beta": 91.38}, "sites": [["Ca", "2a", 0, 0, 0], ["Ca", "2a", 0.1674, 0, 0.5247], ["Au", "2a", 0.2863, 0, 0.0034], ["Au", "2a", 0.8739, 0, 0.5385], ["In", "2a", 0.458, 0, 0.3186], ["Ga", "2a", 0.456, 0, 0.7174], ["Ga", "2a", 0.7062, 0, 0.8261], ["Ga", "2a", 0.7243, 0, 0.2132]]}}, "values": {"formation_energy_eV_per_atom": -0.624, "energy_above_hull_meV_per_atom": 16, "cohesive_energy_eV_per_atom": 3.37, "band_gap_eV": 0.0, "states_at_fermi_level_per_eV_per_atom": 0.27, "unenhanced_sommerfeld_coefficient_mJ_per_K2_per_mol_of_atoms": 0.63, "density_g_per_cm3": 8.05, "volume_Å3_per_atom": 20.58, "magnetic_order": "none", "formation_energy_with_spin_orbit_eV_per_atom": -0.64, "band_gap_with_spin_orbit_eV": 0.0, "states_at_fermi_level_with_spin_orbit_per_eV_per_atom": 0.27, "dimensions_of_bonding": 3, "is_polar": true, "nearest_neighbours_Å": {"Au–Ga": 2.69, "Ga–Ga": 2.69, "In–Ga": 2.78, "Ca–Au": 3.0}, "neighbours": {"Ca1": "4 Au (1 at 3.00, 2 at 3.17 and 1 at 3.44 Å), 8 Ga at 3.02 to 3.57 Å, 2 In at 3.21 Å and 1 Ca at 3.80 Å", "Ca2": "4 Au (1 at 3.07, 2 at 3.12 and 1 at 3.54 Å), 7 Ga at 3.11 to 3.46 Å, 3 In (1 at 3.37 and 2 at 3.44 Å) and 1 Ca at 3.80 Å", "Au1": "5 Ga (2 at 2.69, 1 at 2.73 and 2 at 2.76 Å), 1 In at 2.82 Å and 4 Ca (1 at 3.00, 2 at 3.17 and 1 at 3.54 Å)", "Au2": "4 Ga (2 at 2.70, 1 at 2.73 and 1 at 2.75 Å), 2 In at 2.87 Å and 4 Ca (1 at 3.07, 2 at 3.12 and 1 at 3.44 Å)", "In": "2 Ga at 2.78 and 2.87 Å, 3 Au (1 at 2.82 and 2 at 2.87 Å) and 5 Ca (2 at 3.21, 1 at 3.37 and 2 at 3.44 Å) [2 more Ga at 3.41 Å]", "Ga1 and Ga3": "1 Ga at 2.69 to 2.70 Å, 3 Au at 2.70 to 2.76 Å, 1 In at 2.78 to 2.87 Å and 5 Ca at 3.02 to 3.57 Å [more In from 3.41 Å]", "Ga2": "2 Ga at 2.69 and 2.70 Å, 3 Au (2 at 2.69 and 1 at 2.73 Å) and 5 Ca (2 at 3.11, 1 at 3.26 and 2 at 3.36 Å)"}, "lowest_mixture_of_other_formulas": [{"formula": "CaAuGa3", "space_group": "Cmcm", "share_of_atoms": 0.469, "formation_energy_eV_per_atom": -0.56, "structure_is_by_analogy": true}, {"formula": "CaAuGa", "space_group": "Imm2", "share_of_atoms": 0.281, "formation_energy_eV_per_atom": -0.776, "structure_is_by_analogy": true}, {"formula": "CaAuIn2", "space_group": "Cmcm", "share_of_atoms": 0.25, "formation_energy_eV_per_atom": -0.638, "structure_is_from": "the Materials Project"}], "energy_above_that_mixture_meV_per_atom": 16}, "repeats": [{"of": "relaxation and ground state", "report": ["VASP relaxed Ca₂Au₂InGa₃ again in r²SCAN, from our DFT code's structure but with its own starting spins, with VASP's own PAW files and energies of the elements. Our DFT code's values are in brackets.", "It has space group Cm, with a = 10.452 Å (10.442 Å), b = 4.506 Å (4.509 Å), c = 6.987 Å (6.995 Å), β = 91.16° (91.20°), and no atom shifted by more than 0.004 Å within the cell.", "Formation energy: −0.625 eV per atom (−0.624).", "Volume: 20.56 Å³ per atom (20.58).", "Gap: 0.00 eV (0.00)."], "run_times": {"this_calculation": ["The learned potential PET-OMat, finite-difference Hessian to precondition DFT's relaxation, 2 runs (8 atoms): 12 s each on 4 vCPUs (AMD EPYC)."]}}], "notes_on_the_results": {"notes": ["The CaAuGa in the mixture lies 7 meV per atom below a measured form, which is in space group Pnma (COD 1510615).", "No moments survive from a start with parallel spins."]}, "run_times": {"relaxation_and_ground_state": ["The learned potential PET-MAD, first guess at the structure, which DFT may not use (8 atoms): 17 s on 4 vCPUs (AMD EPYC).", "Our DFT code, r²SCAN single point, 3 runs (8 atoms): from 12 s (192 k-points, light settings) to 20 s (192 k-points, spin-polarised, light settings) on 4 vCPUs (AMD EPYC), summing to 51 s.", "Our DFT code, r²SCAN single point (8 atoms, 576 k-points): 15 s on 16 vCPUs (AMD EPYC).", "Our DFT code, r²SCAN relaxation, 2 runs (8 atoms): 16 s (240 k-points, 6 steps) and 31 s (576 k-points, 5 steps) on 16 vCPUs (AMD EPYC).", "Our DFT code, r²SCAN single point with band energies (8 atoms, 288 k-points, bands at 396 k-points): 22 s on 16 vCPUs (AMD EPYC).", "Our DFT code, r²SCAN single point with density of states (8 atoms, 144 k-points, 1,152-point k-mesh for the density of states): 18 s on 16 vCPUs (AMD EPYC).", "Our DFT code, r²SCAN+SOC single point with density of states (8 atoms, 144 k-points, 1,152-point k-mesh for the density of states): 68 s on 16 vCPUs (AMD EPYC).", "Together these used 50 vCPU-minutes."]}}